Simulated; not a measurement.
{"material": "amorphous Si₅₇Zr₂₂Mg₂₁ oxynitride with 5% N", "nominal_atomic_percent": {"Mg": 7.65, "N": 3.18, "O": 60.41, "Si": 20.75, "Zr": 8.01}, "how_its_cells_were_made": "The learned potential PET-MAD-S 1.6 cooled 6 melts of about 100 atoms (starting temperature 3700 to 4300 K) at 82 to 94 K/ps, with its pressure corrected to DFT's, to 45% of their starting temperature, and then to 300 K in a few ps. VASP, in r²SCAN+rVV10 without spin, then relaxed each glass's atoms and volume at 0 K. Springs kept the hot anions from pairing. So fast a quench leaves more disorder than a real glass has, and the composition may really crystallise or unmix.", "cell": "Number 3 of 6. One cell's values scatter about the glass's.", "atoms_in_the_cell": {"Mg": 8, "N": 4, "O": 60, "Si": 21, "Zr": 8}, "structure": {"method": "A learned potential's quench, last relaxed in r²SCAN+rVV10 by our DFT code.", "cubic_cell_side_angstrom": 10.782, "positions_angstrom": {"Mg": [[7.05, 4.76, 7.52], [2.25, 5.29, 1.09], [8.15, 3.21, 1.34], [4.48, 3.91, 2.24], [5.53, 1.26, 7.44], [6.07, 6.57, 4.8], [6.05, 8.67, 2.51], [3.23, 1.71, 10.47]], "N": [[9.84, 1.68, 9.04], [3.04, 4.45, 8.04], [9.9, 8.18, 0.85], [6.36, 4.48, 1.29]], "O": [[5.23, 3.36, 6.83], [4.76, 8.01, 3.92], [3.2, 10.67, 0.81], [2.88, 0.53, 6.24], [7.59, 6.5, 8.34], [0.85, 3.76, 9.7], [10.12, 2.91, 0.92], [9.05, 0.09, 0.54], [7.44, 1.69, 2.39], [8.94, 9.6, 7.56], [7.4, 9.23, 1.26], [3.22, 0.52, 3.46], [5.45, 10.69, 2.19], [3.44, 5.92, 2.63], [9.18, 8.38, 5.02], [7.96, 2.82, 5.32], [0.55, 6.32, 0.48], [7.49, 5.39, 5.64], [4.05, 8.94, 9.8], [4.36, 2.11, 8.9], [1.57, 10.13, 8.32], [8.66, 0.31, 5.13], [6.55, 8.64, 9.12], [9.99, 4.45, 5.0], [6.84, 6.79, 2.95], [5.69, 0.16, 10.09], [2.13, 7.38, 8.25], [7.5, 1.41, 7.9], [7.55, 2.24, 10.49], [2.08, 8.07, 3.58], [9.97, 6.41, 6.69], [8.36, 3.85, 8.46], [5.4, 3.2, 4.09], [0.69, 8.69, 6.4], [0.53, 3.97, 7.12], [1.86, 1.95, 8.32], [5.59, 0.67, 5.52], [1.74, 8.61, 0.14], [10.44, 6.62, 3.1], [10.72, 8.17, 9.04], [6.94, 9.69, 4.04], [4.13, 2.1, 1.46], [4.51, 5.4, 5.4], [3.01, 3.15, 5.13], [9.41, 9.75, 2.93], [0.6, 1.65, 3.13], [3.63, 8.26, 6.16], [0.45, 0.97, 6.33], [1.24, 1.68, 0.35], [5.05, 6.63, 7.98], [6.62, 8.06, 6.12], [5.09, 10.14, 7.65], [5.67, 4.34, 9.18], [1.4, 5.98, 5.59], [3.92, 8.28, 1.6], [8.07, 4.41, 3.22], [1.71, 3.74, 2.03], [5.84, 6.55, 10.48], [8.72, 5.75, 1.22], [3.91, 4.63, 0.28]], "Si": [[0.76, 2.51, 1.79], [0.07, 5.16, 6.17], [1.72, 0.63, 7.34], [7.37, 5.52, 2.16], [0.02, 2.4, 10.21], [1.61, 3.6, 8.26], [4.51, 3.78, 5.33], [10.04, 6.64, 1.57], [4.44, 3.61, 8.34], [8.38, 4.3, 4.82], [6.22, 7.06, 9.0], [8.26, 2.4, 9.03], [5.44, 4.98, 10.73], [5.34, 9.7, 9.16], [4.03, 0.62, 2.07], [0.37, 7.87, 10.57], [3.49, 7.48, 3.02], [1.12, 8.59, 7.94], [9.01, 9.5, 1.36], [3.23, 9.1, 0.39], [8.53, 9.68, 4.29]], "Zr": [[3.35, 6.49, 6.96], [9.27, 0.65, 7.13], [7.03, 0.5, 0.76], [8.47, 7.77, 6.96], [2.0, 1.52, 4.64], [6.88, 1.5, 4.28], [5.17, 9.39, 5.66], [0.5, 7.62, 4.69]]}}, "density": {"method": "The volume that VASP's r²SCAN+rVV10 gave after the learned potential's quench.", "known_error": "It was 4% from the measured density (root mean square) in 45 oxide glasses and dense films.", "g_per_cm3": 3.35}, "thermal_conductivity": {"method": "Calculated by the harmonic theory of Allen and Feldman, in r²SCAN+rVV10 without spin, by our plane-wave PAW DFT code. That relaxed the cell's atoms again at its volume, to 0.003 eV/Å, and found its force constants by perturbation theory, at 500 eV and Γ. They were interpolated to 4×4×4 wavevectors, with the long-ranged forces of the Born charges. A mode's diffusivity sums its couplings to the others by the heat flux, and we gave that sum's delta function a Gaussian's standard deviation of 1.4 meV, which is four spacings of the lower half of the modes. The modes have Bose–Einstein statistics, and the structure is frozen at every temperature. Anharmonicity, the long free paths of sound waves, any electrons' heat and a film's interfaces are left out.", "known_error": "It usually reads low, and it failed its check on films. For about 55 bulk oxide glasses at room temperature, it gave a median 0.8 of the measured value, and 0.65 to 1.1 for eight in ten. About a quarter of those were measured as diffusivities, which we multiplied by our own heat capacities. For 19 oxide and nitride films the median was 0.8 too, but that range was 0.5 to 1.6, and it predicted the changes between one laboratory's films no better than assuming none. In–Zn and In–Ga–Zn oxides read 0.45 to 0.75, and no oxide of Hf or Zr could be checked. Other temperatures are nearly unchecked, and the cold values can be much lower still, as Si₃N₄'s was at 100 K.", "at_300_k_w_per_m_k": 0.863, "along_x_y_and_z_at_300_k_w_per_m_k": [0.846, 0.81, 0.933], "by_temperature_w_per_m_k": {"100 K": 0.426, "150 K": 0.595, "200 K": 0.714, "250 K": 0.799, "300 K": 0.863, "400 K": 0.95, "500 K": 1.0, "600 K": 1.04}}, "dielectric_response": {"method": "Perturbation theory in r²SCAN+rVV10 by our DFT code, on a shifted 2×2×2 mesh, with the ions' part from the harmonic modes at Γ. One soft mode can dominate that part in a cell.", "known_error": "These weren't themselves checked against measurements. In 356 oxide cells both constants were a median 2% above those of a method in VASP, whose static constant erred by about 25% against measured oxides. That one was 1.6 to 1.8 times too high for five of nine films with much La or Zr, and only 0.4 to 0.6 of the four highest measured constants, those of Nb₂O₅, SrTa₂O₆, LaLuO₃ and a bismuth borate.", "electronic_dielectric_constant": 3.03, "static_dielectric_constant": 9.5, "mean_born_charges_e": {"Mg": 2.14, "N": -2.2, "O": -1.91, "Si": 3.25, "Zr": 4.73}}, "run_times": ["r²SCAN+rVV10 relaxation, perturbation theory with a field and Allen–Feldman sums in our DFT code (101 atoms): 439 s on 16 vCPUs (AMD EPYC)."]}